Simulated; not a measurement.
{"formula": "C4H12N2O8P2Zn2", "space_group": "P-1", "property": "refractive index and optical absorption", "method": {"name": "r²SCAN+rVV10 by independent particles, moved to HSE06's gap, without excitons, local fields, phonons or spin–orbit coupling", "program": "dft", "known_error": "In our tests on 54 crystals with direct gaps over 1.2 eV, it missed the refractive index measured below the gap by 3% on average, while Abbe numbers were about a quarter too high, and absorption near the edge was often only half the measured."}, "notes": ["Local fields would lower the index and the absorption most for light polarised perpendicular to its layers. In our tests on four layered semiconductors, that index less the one within the layers was 0.2 to 0.6 too high, so a large birefringence may be half the real one, and a small one many times too small or of the wrong sign.", "The onsets share the error of HSE06's gap. In our tests on 19 crystals other than halides to which it gave over 6 eV, HSE06 missed the measured gap, mostly an edge of absorption, by 0.65 eV on average, and was usually too narrow.", "The remaining notes are on the crystal's structure and ground state.", "The gap in r²SCAN+rVV10 is typically 20 to 30% too narrow, by our tests."], "structure": {"cell": {"a": 5.033, "b": 10.618, "c": 10.592, "alpha": 67.48, "beta": 87.39, "gamma": 80.58}, "sites": [["N", "2i", 0.1575, 0.3768, 0.0886], ["N", "2i", 0.1438, 0.409, 0.6225], ["H", "2i", 0.0002, 0.3315, 0.1511], ["H", "2i", -0.0152, 0.3755, 0.6854], ["H", "2i", 0.0925, 0.2932, 0.9441], ["H", "2i", 0.1326, 0.2532, 0.5458], ["H", "2i", 0.1472, 0.5904, 0.6614], ["H", "2i", 0.2216, 0.4921, 0.204], ["H", "2i", 0.265, 0.4374, 0.8825], ["H", "2i", 0.3083, 0.3879, 0.4444], ["H", "2i", 0.2986, 0.5897, 0.5086], ["H", "2i", 0.3384, 0.314, 0.1252], ["H", "2i", 0.3264, 0.5584, 0.0341], ["H", "2i", 0.3308, 0.3636, 0.6774], ["Zn", "2i", 0.2142, 0.9873, 0.3595], ["Zn", "2i", 0.2883, 0.9966, 0.8586], ["C", "2i", 0.0996, 0.3944, 0.946], ["C", "2i", 0.1297, 0.3644, 0.5061], ["C", "2i", 0.1275, 0.5616, 0.5745], ["C", "2i", 0.1671, 0.5114, 0.0995], ["P", "2i", 0.2828, 0.8188, 0.1635], ["P", "2i", 0.3362, 0.8314, 0.6724], ["O", "2i", 0.0262, 0.1524, 0.8452], ["O", "2i", 0.165, 0.9533, 0.7064], ["O", "2i", 0.2341, 0.8414, 0.5343], ["O", "2i", 0.302, 0.6938, 0.7851], ["O", "2i", 0.3702, 0.6704, 0.2629], ["O", "2i", 0.4042, 0.8423, 0.0218], ["O", "2i", 0.3833, 0.9219, 0.2179], ["O", "2i", 0.3667, 0.1496, 0.3312]], "relaxed_in": "r²SCAN+rVV10", "starting_structure": "a measured one from the Crystallography Open Database"}, "values": {"refractive_index_at_long_wavelengths": 1.62, "electronic_permittivity": 2.64, "refractive_index_at_589_nm": 1.64, "refractive_index_at_589_nm_by_polarisation": {"at 36° from b": 1.63, "at 52° from c": 1.64, "at 22° from a": 1.64}, "birefringence_at_long_wavelengths": 0.018, "birefringence_at_589_nm": 0.019, "abbe_number": 75, "onset_of_direct_absorption_at_1_per_μm_eV": 6.83, "onset_above_band_gap_eV": 0.66, "onset_of_direct_absorption_at_10_per_μm_eV": 7.38, "direct_absorption_at_589_nm_per_μm": 0, "efficiency_of_an_ideal_solar_cell_0.5_μm_thick_by_direct_absorption_percent": 0.0}, "ground_state": {"method": "r²SCAN+rVV10", "program": "dft", "energy_above_hull_meV_per_atom": 82, "magnetic_order": "none"}, "notes_on_the_results": {"notes": ["Every transition is moved up by 1.39 eV, which makes the least direct gap 6.17 eV, as in HSE06. That is also its band gap.", "The transition across r²SCAN+rVV10's least direct gap, at Γ, is forbidden or nearly so: its Kane energy 2|p|²/m is under 0.01 eV. The first transition at that point whose mean Kane energy is 1 eV or more lies 1.05 eV higher.", "Direct absorption that is under 1 per μm, but can still matter in a thick piece, begins at the least direct gap of 6.17 eV.", "Some polarisation reaches 1 per μm at 6.69 eV, and at 7.10 eV all of them do, a spread of 0.41 eV. The first polarisation lies at 56° from b and the last at 21° from a, 83° apart."]}, "run_times": {"this_property": ["HSE06 single point with band energies (60 atoms, 12 k-points, bands at 5 k-points): 43 s on 16 vCPUs (AMD EPYC).", "r²SCAN+rVV10 single point with independent-particle optics (60 atoms, 48 k-points, 254 bands, k·p interpolation between the k-points): 2.4 min on 16 vCPUs (AMD EPYC).", "r²SCAN+rVV10 single point with independent-particle optics (60 atoms, 48 k-points, 1 k-point for the optics, 93 empty bands): 38 s on 16 vCPUs (AMD EPYC).", "Together these used 59 vCPU-minutes."]}}